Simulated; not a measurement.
{"formula": "BaWN3", "space_group": "P2_1/c", "property": "spin–orbit splittings at the band edges", "method": {"name": "r²SCAN with spin–orbit coupling", "program": "our DFT code", "known_error": "In our tests on 11 semiconductors with no atom heavier than tellurium, r²SCAN's split-off energies were typically 5% under the measured ones (in Carrier and Wei, arXiv:cond-mat/0403409), while its gaps are usually too narrow, and its spin splittings have had only one test against measurement (Sakano et al., arXiv:1205.3005)."}, "notes": ["The bands, and so the gap, were made self-consistent with spin–orbit coupling, with no atom moved.", "The crystal has an inversion, which with time reversal keeps every level twofold, so no band's spins are split.", "Coordinates of k are in the reciprocal axes of the conventional cell.", "The remaining notes are on the crystal's structure and ground state.", "The gap in r²SCAN is typically 20 to 30% too narrow, by our tests."], "caution": "The crystal's structure or ground state is in some doubt; see the notes after the results.", "values": {"r²SCAN_gap_without_the_coupling_eV": 1.74, "r²SCAN_gap_with_the_coupling_eV": 1.65, "valence_top_at": "near k = (0, 0.21, 0)", "conduction_bottom_at": "zone-boundary point k = (0.5, 0, 0)", "valence_spin_splitting_meV": 0, "valence_spin_splitting_coefficient_α_eV_Å": 0, "conduction_spin_splitting_meV": 0, "conduction_spin_splitting_coefficient_α_eV_Å": 0}, "structure": {"cell": {"a": 7.603, "b": 5.733, "c": 10.22, "beta": 131.14}, "sites": [["Ba", "4e", 0.21, 0.2392, 0.3698], ["W", "4e", 0.3417, 0.7374, 0.638], ["N", "4e", 0.0825, 0.565, 0.5706], ["N", "4e", 0.2949, 0.7434, 0.9441], ["N", "4e", 0.375, 0.0596, 0.7081]], "relaxed_in": "r²SCAN", "starting_structure": "a calculated one from the Materials Project"}, "ground_state": {"method": "r²SCAN", "program": "our DFT code", "energy_above_hull_meV_per_atom": 37, "magnetic_order": "none"}, "notes_on_the_results": {"notes": ["Without the coupling, neither edge is a threefold level that lies clear of the other bands, so no split-off energy is given.", "The remaining notes are on the crystal's structure and ground state.", "Only estimates put some other structures of this formula higher, so one may still be lower. They rest on stored DFT results in VASP's r²SCAN, shifted by a fit to the scale of our DFT code's r²SCAN. Only the shift depends on structures that a learned potential relaxed."]}, "run_times": {"this_property": ["Our DFT code, r²SCAN+SOC single point with band energies (20 atoms, 32 k-points, with a search for the band edges over many further k-points): 17 s on 16 vCPUs (AMD EPYC)."]}}